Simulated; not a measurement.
{"fragment": "Co(CO)", "formula": "CoCO", "covered_by": "SiCl*, 11 in the cell, or 9.4 a nm²", "face": "CoSi(100)", "about": "Part of a network of reactions for the thermal atomic layer deposition of CoSi on itself. The slab was cut from the crystal at rev-vdW-DF2's lattice (a = 4.419 Å), and is 7.5 Å thick, with its lowest 50% of atoms held and Co and Si outermost. In rev-vdW-DF2 it had the lowest surface energy, by only 1 to 3%, of 29 endings of 6 low-index faces that aren't polar, each in its smallest cell, at chemical potentials midway between those of the film's equilibria with its two neighbouring solids. In rev-vdW-DF2's tests of this slab with Cl, CO and an adatom, a finer k-mesh than the energies' moved an energy of adsorption by up to 0.008 eV (0.5%), a wider cell (where the site was the same) by 0.005 eV (0.3%), and more held layers by 0.01 eV (0.7%), where the percentages are of those energies' mean size. The clean slab has no moment in rev-vdW-DF2, but r²SCAN+rVV10 has a magnetic state that is 20 meV an atom lower, which isn't used.", "method": "Plane-wave PAW DFT in our DFT code. rev-vdW-DF2 made the structures and vibrations, from starts that learned potentials proposed, and r²SCAN+rVV10, optB88-vdW and RPBE are single points on those structures. optB88-vdW is close kin to rev-vdW-DF2, so their agreement shows little. RPBE has no dispersion, so it binds large fragments too weakly, to the slab and to each other. A star marks what is adsorbed. Energies are electronic, with no zero-point energy unless they say so. PET-MAD ran with D3 dispersion. The slab is Co48Si48, with its lowest 48 atoms held, in a cell of 1.17 nm² by 25 Å, with a dipole correction. Its k-mesh is 2×2 shifted for structures and 3×3 for energies, which are extrapolated from a Gaussian smearing of 0.2 eV. Each energy had a search for lower electronic states. rev-vdW-DF2's also tested for a magnet, and the other methods have spin only where it found one. In a bond or a structure the slab's atoms are marked (s) and the layer's (l), and z is from the slab's highest atom under the layer alone. Atoms count as bonded within 1.22 times the sum of their covalent radii plus 0.1 Å, and hollows of different stacking aren't told apart. Wavenumbers are with the slab held still, so by the reduced mass the stretch of a bond to one of its atoms is too low, by up to about half where that atom is much the lighter. The layer is held still too, so the stretch of a heavy atom's bond to one of its light atoms can be several times too low. The layer's copies are spectators, and whatever the equation names is added to them. Every structure has that same count, which stay whole on the slab but are arranged anew, and its energy is taken against the layer alone, as its own search arranged it, which needn't be the lowest way. What is added can squeeze the spectators into the rest of a small cell, which can cost more than on a wide face at this coverage. Only a metal atom that is added, bare or in a complex, may bond to spectators, and not if one of its ligands is their like. Any other bond to one counts as another species, and so as another step. Whether such a layer would form, or last at a process's temperature, isn't tested here.", "the_layer_alone_in_rev-vdW-DF2": {"copies_by_their_bonds": {"Si to 2 Co and 3 Si": 5, "Si to 1 Co and 1 Si": 4, "Si to 3 Co and 2 Si": 1, "Si to 1 Co and 2 Si": 1}, "contacts_of_bonding_length_between_copies": {"Si–Si": 8}}, "known_errors": ["Against 9 binding energies of H, O and small molecules on Ru, Rh and Ir, derived from measurements, the mean absolute error was 0.33 eV (29% of the mean size) in rev-vdW-DF2, 0.49 (43%) in r²SCAN+rVV10, 0.33 (29%) in optB88-vdW and 0.29 (25%) in RPBE. In rev-vdW-DF2, all of them were too strong. RPBE's error is mostly that of NH₃ and two alkanes, which it binds too weakly or not at all. In rev-vdW-DF2, 7 differences between them of over 0.2 eV (0.61 on average) were 25% off, and 100% had the right sign. So rev-vdW-DF2 missed our pass mark (0.2 eV and 25%, with differences under 50% off and 85% right in sign). Trends between faces are barely tested. No measured case had a halogen, a precursor or a large ligand, or was on Mo or a compound.", "In all 26 whole reactions that were checked against tabulated enthalpies (of metal halides, carbonyls and RuO₄), all four methods put the way from the gaseous precursor to the film too far uphill, by a mean 1.6 to 1.9 eV a molecule (47% to 57% of the mean size). Their spread doesn't show this error, and how it's shared among the steps is unknown.", "That check is of clean faces. Among spectators only two values were checked, water's binding among O on Ru and CO's barrier to burning among O on Rh (with 0.44 of a layer, against the measured 0.5), and the mean absolute error was 0.18 eV (20% of the mean size) in rev-vdW-DF2, 0.33 (37%) in r²SCAN+rVV10, 0.18 (21%) in optB88-vdW and 0.27 (30%) in RPBE. These are too few for a pass.", "A lower arrangement may exist. A fragment that is no step's reactant has seldom had such a start.", "Of 161 random states and tops on covered faces, a search twice as long from another seed found one lower by over 0.1 eV for 29 (18%), by 1.12 eV at most, and only a higher one for 25. It found one for 1 of the 2 that had none.", "In 14 random cases with no spin in the narrower cells, VASP's r²SCAN+rVV10 gave the saddles' heights over their two ends within 0.008 eV of this program's on average (1.0% of their mean size), and 0.04 eV at worst."], "search": "The learned potential PET-MAD relaxed 56 starts, and then 48 changes to the lowest. Some were set aside, as a spectator broke up (31 starts); a spectator rose out of contact with the slab (4 starts); it bonded to a spectator (3 starts); it broke up (1 start). Another learned potential relaxed the lowest again. DFT relaxed 4 of the proposed structures.", "reaction": "Co(solid) + CH4(g) + H2O(g) → Co(CO)* + 3 H2(g)", "its_energy_eV": {"covered": {"rev-vdW-DF2": 1.56, "r²SCAN+rVV10": 2.28, "optB88-vdW": 1.47, "RPBE": 2.43, "range": "0.96 eV, 50% of their mean size (0.81 eV without RPBE)", "signs": "agree"}, "clean": {"rev-vdW-DF2": 1.7, "optB88-vdW": 1.61, "RPBE": 1.96}}, "rise_from_the_clean_face_eV": {"rev-vdW-DF2": -0.14, "r²SCAN+rVV10": 0.09, "optB88-vdW": -0.14, "RPBE": 0.47, "range": "0.61 eV, 290% of their mean size (0.23 eV without RPBE)", "signs": "differ"}, "in_rev-vdW-DF2": {"bonded": "Co to 3 Co and 2 Si; Co to a spectator's Si (×2)", "bonded_on_the_clean_face": "Co to 3 Co and 2 Si; C to 1 Co", "bonds_to_the_slab_Å": {"Co1–Si(s)": [2.28, 2.34], "Co1–Co(s)": [2.6, 2.74, 2.81]}, "own_bonds_Å": {"Co1–C2": 1.74, "C2–O3": 1.16}, "bader_charge_e": -0.51, "bader_charges_e": {"Co1": -0.27, "C2": 0.87, "O3": -1.11}, "work_function_eV": {"the_layer_alone": 5.47, "with_it": 5.26}, "wavenumbers_cm-1": "128 166 175 232 254 462 481 559 1960", "to_the_nearest_spectators_Å": ["Co1–Si(l) 2.21", "Co1–Si(l) 2.24", "C2–Cl(l) 2.92"], "structure_Å": "Co1 0.00 0.00 1.11; C2 0.66 0.16 2.71; O3 0.97 0.20 3.82; Co(s) -1.44 0.23 -1.05; Si(s) 0.76 -0.74 -0.97; Si(s) 0.22 1.84 -0.21; Co(s) -0.76 -2.29 -0.19; Co(s) 2.31 0.85 -0.23; Si(l) -0.63 -1.96 1.92; Si(l) -1.95 0.91 1.72; Cl(l) 2.02 2.73 2.67"}, "notes": ["The solid metal has r²SCAN+rVV10's own change with spin, which is larger than rev-vdW-DF2's. So no energy against it is given in that method where the surface takes rev-vdW-DF2's."], "doubts": ["Some of these results are doubtful; see the notes after them."], "notes_on_the_results": {"doubts": ["Co(CO)* on the clean face has a moment, but r²SCAN+rVV10 would make the whole slab a magnet. So that method ran without spin, and its energy includes rev-vdW-DF2's change with spin, of -0.05 eV."]}, "run_times": ["a search for a fragment's layers with the learned potential PET-MAD (132 atoms): 4,840 s on 16 vCPUs (AMD EPYC).", "anneals by molecular dynamics, and relaxations with a learned potential, and not DFT (118 atoms): 111 s on one shared H100.", "relaxations with a learned potential, and not DFT, 2 runs (118 to 121 atoms): 1 to 2 s each on one shared H100.", "rev-vdW-DF2 relaxation of a slab in our DFT code, 9 runs (118 to 121 atoms): 95 to 772 s each on 16 vCPUs (AMD EPYC, Intel Xeon).", "rev-vdW-DF2 single point on a slab in our DFT code, with a search for lower electronic states, 3 runs (118 to 121 atoms): 34 to 501 s each on 16 vCPUs (AMD EPYC).", "a search for a fragment's poses with the learned potential PET-MAD (99 atoms): 871 s on 16 vCPUs (AMD EPYC).", "a search for a fragment's poses among spectators with the learned potential PET-MAD (121 atoms): 1,001 s on 16 vCPUs (Intel Xeon).", "r²SCAN+rVV10 single point on a slab in our DFT code, with a search for lower electronic states, 2 runs (118 to 121 atoms): 224 to 268 s each on 16 vCPUs (AMD EPYC).", "optB88-vdW single point on a slab in our DFT code, with a search for lower electronic states, 2 runs (118 to 121 atoms): 63 to 126 s each on 16 vCPUs (AMD EPYC).", "RPBE single point on a slab in our DFT code, with a search for lower electronic states, 2 runs (118 to 121 atoms): 67 to 103 s each on 16 vCPUs (AMD EPYC, Intel Xeon).", "rev-vdW-DF2 force constants of an adsorbate by finite differences in our DFT code (121 atoms): 602 s on 16 vCPUs (AMD EPYC)."]}